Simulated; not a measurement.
{"formula": "Mn2Co", "space_group": "C2/m", "property": "relaxed structure and formation energy", "method": {"name": "r²SCAN", "program": "dft", "known_error": "On magnetic metals in our tests, it missed measured formation enthalpies by 0.08 eV per atom and volumes by 2% on average. Its competing phases and elements may have used any of our builds. Put on one zero, their energies agreed within 0.13 meV per atom in nine of ten, but about one magnetic run in fifty ended in another state."}, "notes": ["A learned potential took the relaxation's first steps, and DFT finished it. No distortion of lower symmetry was looked for, except any that an order of spins or orbitals brings, so the crystal may be unstable against one.", "The hull is built from a list of measured and predicted phases of these elements, in the same method. Most of those were relaxed by a learned potential and then loosely by DFT, which in a few left the potential's cell as it was.", "In our tests the cohesive energies of 22 transition metals missed by 0.4 eV per atom on average, and a compound carries its elements' errors in proportion.", "The states at the Fermi level are averaged over about 0.1 eV.", "A label such as Mn1 counts that element's sites, in the structure's order.", "The formation energy is relative to antiferromagnetic δ-Mn (lower in r²SCAN than its usual form) and ferromagnetic fcc Co (lower in r²SCAN than its usual form).", "r²SCAN puts the magnetic metals Cr, Fe and Co too low in energy beside many of their compounds, so one that has been made can seem unstable, most of all where that element is among its competing phases. In our tests, the formation energies of CoSb, Co₂P, Zr₂Co, HfCo₂, FeGe, FeSi and Cr₃Si lay about 0.1 to 0.2 eV per atom above measured ones, but those of Pt's alloys with Cr or Fe (CrPt₃, FePt, FePt₃ and Fe₃Pt) lay about as far below.", "r²SCAN can give a metal moments that are too large, or that the real one lacks, and can choose the wrong order.", "r²SCAN's large moments on Mn made several metals' volumes over 5% too large in our tests."], "caution": "Some of these results are doubtful; see the notes after them.", "structure": {"cell": {"a": 8.605, "b": 4.186, "c": 5.088, "beta": 124.72}, "sites": [["Mn", "4i", 0.0032, 0, 0.2533], ["Mn", "4i", 0.3322, 0, 0.2583], ["Co", "4i", 0.3352, 0, 0.753]], "relaxed_in": "r²SCAN", "before_relaxation": {"source": "a calculated one from the Alexandria database", "space_group": "C2/c", "cell": {"a": 4.332, "b": 7.617, "c": 4.332, "beta": 109.83}, "sites": [["Mn", "4e", 0, 0.0916, 0.25], ["Mn", "4e", 0, 0.7492, 0.25], ["Co", "4e", 0, 0.4228, 0.25]]}}, "values": {"formation_energy_eV_per_atom": -0.111, "energy_above_hull_meV_per_atom": 116, "cohesive_energy_eV_per_atom": 3.84, "band_gap_eV": 0.0, "states_at_fermi_level_per_eV_per_atom": 0.59, "unenhanced_sommerfeld_coefficient_mJ_per_K2_per_mol_of_atoms": 1.4, "density_g_per_cm3": 7.44, "volume_Å3_per_atom": 12.55, "magnetic_order": "antiferromagnetic", "kind_of_order_is_decided_in_this_method": true, "net_moment_μB_per_formula_unit": 0.0, "dimensions_of_bonding": 3, "is_polar": false, "nearest_neighbours_Å": {"Co–Co": 2.5, "Mn–Co": 2.5}, "neighbours": {"Mn1": "6 Co (3 at 2.52, 1 at 2.89 and 2 at 2.96 Å) and 8 Mn at 2.54 to 2.92 Å", "Mn2": "5 Co at 2.50 to 2.90 Å and 9 Mn at 2.51 to 3.01 Å", "Co": "1 Co at 2.50 Å and 11 Mn at 2.50 to 2.96 Å"}, "lowest_mixture_of_other_formulas": [{"formula": "Mn5Co3", "space_group": "Cmmm", "share_of_atoms": 0.533, "formation_energy_eV_per_atom": -0.164, "structure_is_from": "Alexandria"}, {"formula": "Mn5Co2", "space_group": "R-3m", "share_of_atoms": 0.467, "formation_energy_eV_per_atom": -0.13, "structure_is_from": "Alexandria"}], "energy_above_that_mixture_meV_per_atom": 37}, "notes_on_the_results": {"notes": ["The crystal's relaxation began in space group C2/c with 6 atoms in the primitive cell, and didn't keep that symmetry.", "The crystal lies 116 meV per atom above another structure of this formula, one from our own calculations in space group I4/mmm. That structure has a formation energy of −0.227 eV per atom and 12.5 Å³ per atom, and is listed with 3 atoms in its primitive cell. On its own mesh of k-points, that structure's gap is zero in r²SCAN."]}, "run_times": {"relaxation_and_ground_state": ["The learned potential PET-OMat, first guess at the structure, which DFT may not use (6 atoms): 8 s on 4 vCPUs (AMD EPYC).", "r²SCAN single point, 34 runs (6 atoms, spin-polarised): from 10 s (448 k-points, light settings) to 51 s (8×8×8 k-mesh, light settings) on 4 vCPUs, summing to 13 min.", "r²SCAN single point, 36 runs (spin-polarised): from 8 s (12 atoms, 224 k-points, light settings) to 31 s (12 atoms, 560 k-points) on 16 vCPUs, summing to 8.7 min.", "r²SCAN relaxation, 10 runs (spin-polarised): from 17 s (12 atoms, 252 k-points, 2 steps) to 56 s (12 atoms, 252 k-points, 9 steps) on 16 vCPUs (AMD EPYC), summing to 5.9 min.", "r²SCAN single point with band energies (12 atoms, 560 k-points, bands at 420 k-points, spin-polarised): 35 s on 16 vCPUs (AMD EPYC).", "Together these used 4.9 vCPU-hours."]}}